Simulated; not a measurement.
{"title": "A matched pair for the selective deposition of HfO₂: HfCl₄, with Hacac as the inhibitor, on Cu(111) and on Ta₂O₅", "precursor": "HfCl₄ [hafnium tetrachloride]", "inhibitor": "Hacac [acetylacetone (enol)]", "co-reactant": "H₂O [water]", "series": ["Selective deposition: HfCl₄ [hafnium tetrachloride], after each inhibitor, on two surfaces. The first is bare Cu(111), and the second is amorphous Ta₂O₅ with 4.7 OH per nm²", "Selective deposition: HfCl₄ [hafnium tetrachloride], after Hacac [acetylacetone (enol)], on two surfaces. The first is bare Cu(111), and the second is each member in turn"], "method": "Plane-wave PAW DFT, on periodic slabs. Learned potentials quenched any glass and proposed the poses and paths, and r²SCAN+rVV10 refined the lowest, so it gives the structures, bond lengths and charges. The other functionals' energies are single points on those structures, with hybrids only where the slab has a gap. A lower pose or path may exist, and only a few sorts of first reaction were searched. On a layer those were up to three sorts at what is left of the surface, and one attack on the inhibitor.", "known_errors": "Such calculations failed our test of whether they predict a measured selectivity. A kinetic rule, which we fixed beforehand, turned their energies into a call of growth on one surface, on the other, or with no selectivity. It was right for 22 of 50 published cases (44%), where always saying “no selectivity” is right for 25. Of the 25 selective cases it got 6 and had 3 backwards, and it called 9 of the other 25 selective. Where all the functionals agreed it was right for 19 of 38. On 24 further cases it got 11, as does that same guess. This tests the slabs, the energies and that rule together, and says nothing of any one energy's accuracy. The simpler comparisons of rates that are given here weren't tested themselves, and neither they nor the methods' agreement should be read as a forecast of whether or where a film grows. Each surface is one small, ideal patch, which is taken to stay as it is. A rate is that of the most reactive site that was found, however scarce, so a face with few such sites can seem as reactive as one with many. Steps, grain boundaries, dirt, later reactions, the precursor's decomposition in the gas and the growth of nuclei are left out, so a ratio of first steps' rates isn't a film's selectivity. This method's transition states missed our check against measurements: r²SCAN+rVV10 put 18 of 19, mostly of small molecules on silicon and metals, lower against the gas than experiments do, and was off by 0.38 eV on average (76% of their mean size, or 3.7 decades in a rate at 250 °C), and rev-vdW-DF2 by 0.30 eV (59%). A second check judged r²SCAN+rVV10's mean errors by pass marks that we fixed beforehand. Its measurements are mostly of small molecules, and its desorptions mostly of weakly bound ones, near 200 K. The 55 free-energy barriers to desorption from metals were 22% off, mostly too high, which passes, but is no better than guessing one value for all (rev-vdW-DF2 was 30% off, mostly too low, and misses). Without Au and Ag r²SCAN+rVV10's error is 32%, which would miss. The 31 on bare oxides and graphite were 18% off, which passes (rev-vdW-DF2 was 29% off, and misses). The 20 prefactors of desorption were 1.5 decades off, mostly too high, which only just passes, but is no better than guessing one value for all. The 16 free-energy barriers to a first reaction on metals were 26% off, mostly too low, which misses (rev-vdW-DF2 was 26% off, mostly too low, and misses). The 14 free-energy barriers to a layer's decomposition on metals were 51% off, mostly too high, which misses, and is no better than guessing one value for all (rev-vdW-DF2 was 50% off, and misses). The worst was four times too high, in a perfect layer that left its fragments no free site, and 3 more layers gave no value. The 10 chances that a precursor reacts at a collision were 4.2 decades off, too high in 8, which misses, and is no better than guessing one value for all (rev-vdW-DF2 was 4.0 decades off, too high in 8, and misses). About half of those references are our estimates from the dose that saturates a face, whereas the calculation is for its best site. The 12 chances that H₂ or CH₄ reacts at a collision with a metal were 1.6 decades off, too high in 12, which passes (rev-vdW-DF2 was 1.0 decades off, too high in 10, and passes). The 43 full layers' densities were 27% off, which misses. On metals the outcome was right for 42 of 43 molecules that react on heating, and 18 of 27 that leave whole, which misses. Another 5 of its slowest cases hadn't ended. No rate was checked for a precursor of Mo, Ru or Hf, on a native oxide, or for any precursor on a layer. The Ta₂O₅ slab isn't in its lowest form. The values here count from the slab as it was prepared, unless they say otherwise.", "definitions": "Energies are electronic ones, in eV, with no zero-point term. A binding energy, a top and a reaction energy count from the surface and the molecule apart, and are negative where they lie lower. A reaction's top is its highest saddle, or what stands in for one, and its products may lie higher still. Its barrier is that top above the whole molecule's bound state, as it's given. No barrier was searched between that state and the gas or a path's start, so the desorption barrier is taken as the binding's size. A reaction's values are those of the site where its path was followed, and its product may lie lower at another. A table of the fastest reaction's rates takes each method's own fastest at each temperature. But on a layer each reaction's way in from the gas was followed too, and gives the top where it's the harder step. A layer's loss counts from the intact layer, with any co-reactant apart. It's that of one of the better-held molecules, so a weaker one may go sooner, and the last ones later. A method that has no value for it is given r²SCAN+rVV10's in the fates. Those and the uptakes are a freshly dosed layer's, before any co-reactant. A star marks what is bound to the surface, and ·H a molecule or ligand that has taken up a hydrogen.", "rates": {"about": "Rates are by transition-state theory, from each named method's energies on r²SCAN+rVV10's structures, with a value for each temperature. The spread is the range of the methods' logarithms. rev-vdW-DF2 and optB88-vdW are close kin, so their agreement shows little. Gases are ideal, with their translation, rigid rotation, symmetry number and spin. Calculated vibrations are r²SCAN+rVV10's harmonic ones, of the whole molecule and of the surface's light atoms that it engages. A small imaginary one counts as real, and any under 50 cm⁻¹ is raised to that. Vibrations from the clean face are r²SCAN+rVV10's harmonic ones for the same sort of state without the inhibitor, so they leave out any entropy that crowding takes. Estimated vibrations come from a rule of ours, which turns a gas's rigid motions into soft vibrations and is fitted to calculated ones, so their prefactors are only typical ones. On 919 calculated states, most of them outside that fit, it misses the free energy's thermal part by 12% on average (about 13-fold in a rate at 280 °C), and by far more with bulky ligands, so it's shifted to match a like calculated state where there is one. Every site is taken to cover 0.2 nm², to match the calculated one, to ignore its neighbours and to trap each molecule that strikes it while it's empty. Desorption follows from that by detailed balance. “At once” marks a constant over kT/h, about 10¹³ s⁻¹, where this theory fails and no spread is given. A reaction's rate is how fast an unreacted site is converted for good, if that were its only reaction. A product can fall back until its by-product leaves, or until a further step uses it up, which is assumed to take a second. Only the time that a site spends unreacted is counted, so a rate can exceed that step's. A layer's group that leaves as a molecule counts as lost only once it's in the gas. An H atom that splits off an arriving molecule on a metal is assumed not to return. The rate includes the wait for a molecule, so it can't exceed the collisions, and methods that all reach that limit may still differ on the barrier. Tunnelling, other conformers and a weakly bound molecule's free gliding are left out, so the spread isn't the whole error. These are single steps on an ideal face, and not rates of growth.", "celsius": [150, 250, 350], "pressures_Pa": {"precursor": 10, "inhibitor": 100, "co-reactant": 100}}, "surfaces": {"Cu(111)": {"is": "bare Cu(111)", "work_function_eV": {"r²SCAN+rVV10": 4.93}}, "Ta₂O₅": {"is": "amorphous Ta₂O₅ with 4.7 OH per nm²", "note": "This is one patch of 1.3 nm² of one glass, whose sites differ from each other and from other patches'.", "slab's_band_edges_from_the_vacuum_eV": {"r²SCAN+rVV10": {"highest_filled": -6.63, "lowest_empty": -2.87}, "HSE06-D3(BJ)": {"highest_filled": -7.41, "lowest_empty": -2.54}}}}, "precursor_on_the_clean_surfaces": {"Cu(111)": {"cell": "0.88 nm², 64 atoms before the gas, 4×4 k-points and 510 eV", "whole_molecule": {"held_by": "4 bonds between its Hf and the face's Cu and 3 bonds between its Cl and the face's Cu", "shortest_distances_Å": {"its Hf to the face's Cu": 2.51, "its Cl to the face's Cu": 2.43}, "its_most_stretched_bond": "Hf–Cl, by 8%", "bader_charge_of_the_bound_molecule_e": -0.3, "binding_energy_eV": {"r²SCAN+rVV10": -1.24, "rev-vdW-DF2": -0.72, "optB88-vdW": -0.78, "spread": "0.52 eV (42%)"}, "vibrations": "calculated", "desorption": {"log10_prefactor_per_second_at_250_C": 16.5, "log10_rate_constant_per_second": {"r²SCAN+rVV10": [3.0, 5.6, 7.4], "rev-vdW-DF2": [9.2, 10.6, 11.6], "optB88-vdW": [8.5, 10.1, 11.1], "spread": [6.2, 5.0, 4.2]}}}, "fastest_reaction_by_r²SCAN+rVV10_at_250_C": {"equation": "HfCl₄ → HfCl₃* + Cl*", "doubts": ["Some of these results are doubtful; see the notes after them."], "sort": "scission of its Hf–Cl bond", "lengths_at_its_top_Å": {"Hf–Cl, parting": 2.95}, "bader_charge_of_the_gas's_atoms_at_its_end_e": -0.21, "reaction_energy_eV": {"r²SCAN+rVV10": -1.19, "rev-vdW-DF2": -0.71, "optB88-vdW": -0.77, "spread": "0.48 eV (40%)"}, "vibrations": "calculated", "log10_prefactor_per_second_at_250_C": 12.8, "notes_on_the_results": {"doubts": ["By r²SCAN+rVV10 at 250 °C its product mostly falls back, so its rate rests on the assumed further step, and would be higher if that is quicker, as when its parts move apart on the metal or one of them desorbs."]}}}, "Ta₂O₅": {"cell": "1.27 nm², 102 atoms before the gas, 1×1 k-points and 540 eV", "whole_molecule": {"held_by": "2 bonds between its Hf and the face's O, 1 bond between its Cl and the face's Ta and 2 hydrogen bonds between its Cl and the face's H", "shortest_distances_Å": {"its Hf to the face's O": 2.13, "its Cl to the face's Ta": 2.62, "its Cl to the face's H": 2.24}, "its_most_stretched_bond": "Hf–Cl, by 11%", "bader_charge_of_the_bound_molecule_e": -0.06, "binding_energy_eV": {"r²SCAN+rVV10": -2.21, "rev-vdW-DF2": -1.84, "optB88-vdW": -2.1, "HSE06-D3(BJ)": -2.33, "ωB97M-V": -2.36, "spread": "0.52 eV (24%)"}, "vibrations": "calculated", "desorption": {"log10_prefactor_per_second_at_250_C": 17.9, "log10_rate_constant_per_second": {"r²SCAN+rVV10": [-7.1, -2.3, 0.9], "rev-vdW-DF2": [-2.7, 1.3, 3.9], "optB88-vdW": [-5.7, -1.2, 1.9], "HSE06-D3(BJ)": [-8.6, -3.5, -0.1], "ωB97M-V": [-8.9, -3.8, -0.3], "spread": [6.2, 5.1, 4.2]}}}, "fastest_reaction_by_r²SCAN+rVV10_at_250_C": {"equation": "O–H* + HfCl₄ → O–HfCl₃* + HCl", "sort": "exchange of its Cl with the face's O–H", "lengths_at_its_top_Å": {"O–H, parting": 1.37, "H–Cl, forming": 1.44, "Hf–O, forming": 2.04}, "reaction_energy_with_the_by_product_in_the_gas_eV": {"r²SCAN+rVV10": -1.47, "rev-vdW-DF2": -1.23, "optB88-vdW": -1.43, "HSE06-D3(BJ)": -1.6, "ωB97M-V": -1.63, "spread": "0.40 eV (27%)"}, "desorption_barrier_of_the_by_product_eV": {"r²SCAN+rVV10": 0.3, "rev-vdW-DF2": 0.3, "optB88-vdW": 0.33, "HSE06-D3(BJ)": 0.43, "ωB97M-V": 0.23, "spread": "0.20 eV (67%)"}, "vibrations": "calculated and estimated", "log10_prefactor_per_second_at_250_C": 13.5, "notes_on_the_results": {"doubts": ["A path with a saddle 0.28 eV lower was passed over, for its poorer product or its other stages."]}}, "other_reactions": [{"equation": "HfCl₄ → HfCl₃* + Cl*", "doubts": ["Some of these results are doubtful; see the notes after them."], "r²SCAN+rVV10": {"reaction_energy_eV": -2.2}, "notes_on_the_results": {"doubts": ["At 250 °C its product mostly falls back.", "Its top has no imaginary vibration among the atoms that were moved, so it's very flat, or needs more of the face to move."]}}]}}, "inhibitor_on_the_clean_surfaces": {"Cu(111)": {"cell": "0.88 nm², 64 atoms before the gas, 4×4 k-points and 540 eV", "whole_molecule": {"held_by": "no bond or hydrogen bond, going by distances", "shortest_distances_Å": {"its O to the face's Cu": 2.33}, "bader_charge_of_the_bound_molecule_e": -0.06, "binding_energy_eV": {"r²SCAN+rVV10": -0.81, "rev-vdW-DF2": -0.54, "optB88-vdW": -0.69, "spread": "0.27 eV (33%)"}, "vibrations": "calculated", "desorption": {"log10_prefactor_per_second_at_250_C": 16.5, "log10_rate_constant_per_second": {"r²SCAN+rVV10": [7.9, 9.5, 10.6], "rev-vdW-DF2": [11.1, 12.2, 12.8], "optB88-vdW": [9.3, 10.7, 11.6], "spread": [3.2, 2.7, 2.2]}}}, "fastest_reaction_by_r²SCAN+rVV10_at_250_C": {"equation": "Hacac → acac* + H*, by O–H scission", "doubts": ["Some of these results are doubtful; see the notes after them."], "sort": "scission of its O–H bond", "lengths_at_its_top_Å": {"O–H, parting": 1.39}, "bader_charge_of_the_gas's_atoms_at_its_end_e": -1.04, "reaction_energy_eV": {"r²SCAN+rVV10": -1.01, "rev-vdW-DF2": -0.4, "optB88-vdW": -0.54, "spread": "0.61 eV (60%)"}, "vibrations": "calculated", "log10_prefactor_per_second_at_250_C": 12.7, "notes_on_the_results": {"doubts": ["By r²SCAN+rVV10 at 250 °C its H could return within a second, so its rate holds only if that H is carried off.", "Its reaction energy is that of a lower form of the product, to which no way was calculated."]}}, "other_reactions": [{"equation": "Hacac → C₅H₇O₂* + H*, by C–H scission", "r²SCAN+rVV10": {"reaction_energy_eV": -0.78}}]}, "Ta₂O₅": {"cell": "1.27 nm², 102 atoms before the gas, 1×1 k-points and 540 eV", "whole_molecule": {"held_by": "2 hydrogen bonds between its O and the face's H", "shortest_distances_Å": {"its O to the face's H": 1.72}, "bader_charge_of_the_bound_molecule_e": 0.07, "binding_energy_eV": {"r²SCAN+rVV10": -1.36, "rev-vdW-DF2": -1.17, "optB88-vdW": -1.46, "HSE06-D3(BJ)": -1.46, "ωB97M-V": -1.44, "spread": "0.29 eV (21%)"}, "vibrations": "calculated", "desorption": {"log10_prefactor_per_second_at_250_C": 19.0, "log10_rate_constant_per_second": {"r²SCAN+rVV10": [4.0, 6.9, 8.8], "rev-vdW-DF2": [6.2, 8.7, 10.3], "optB88-vdW": [2.8, 6.0, 8.0], "HSE06-D3(BJ)": [2.8, 5.9, 8.0], "ωB97M-V": [3.0, 6.1, 8.2], "spread": [3.4, 2.8, 2.3]}}}, "fastest_reaction_by_r²SCAN+rVV10_at_250_C": {"equation": "OH* + Hacac → acac* + H₂O", "sort": "condensation of its O–H with the face's O–H group", "lengths_at_its_top_Å": {"O–H, parting": 1.16, "H–O, forming": 1.25, "Ta–O, forming": 2.04}, "reaction_energy_with_the_by_product_in_the_gas_eV": {"r²SCAN+rVV10": -0.86, "rev-vdW-DF2": -0.75, "optB88-vdW": -0.95, "HSE06-D3(BJ)": -0.87, "ωB97M-V": -0.95, "spread": "0.20 eV (23%)"}, "desorption_barrier_of_the_by_product_eV": {"r²SCAN+rVV10": 0.25, "rev-vdW-DF2": 0.18, "optB88-vdW": 0.23, "HSE06-D3(BJ)": 0.22, "ωB97M-V": 0.19, "spread": "0.07 eV (28%)"}, "vibrations": "calculated", "log10_prefactor_per_second_at_250_C": 12.7}, "other_reactions": [{"equation": "Hacac → acac* + H*, by O–H scission", "doubts": ["Some of these results are doubtful; see the notes after them."], "r²SCAN+rVV10": {"reaction_energy_eV": -1.16}, "notes_on_the_results": {"doubts": ["At 250 °C its product mostly falls back.", "Its product is only a shoulder just past the saddle, and no settled form of it was found."]}}]}}, "inhibitor_layers": {"Cu(111)": {"form": "a layer of C₅H₇O₂ from Hacac, held by O–Cu bonds (Hacac → C₅H₇O₂* + ½ H₂)", "molecules_in_the_cell": 4, "molecules_per_nm2": 2.7, "height_Å": 4.5, "bonds_to_the_face": {"O–Cu": {"for_each_molecule": 3.8, "mean_Å": 2.13}}, "share_of_the_face_hidden_from_above": 0.86, "widest_opening_from_above_Å": 1.4, "widest_opening_with_one_missing_Å": 4.9, "energy_of_adding_the_first_eV": {"r²SCAN+rVV10": -0.77, "rev-vdW-DF2": -0.24, "optB88-vdW": -0.4, "spread": "0.53 eV (69%)"}, "loss_by_H₂O": {"equation": "C₅H₇O₂* + H₂O → Hacac + OH*", "doubts": ["An estimate of a top's vibrations is raised by 0.13 eV at 500 K, which is the median excess of the calculated ones in like losses.", "Some of these results are doubtful; see the notes after them."], "reaction_energy_with_the_by_product_in_the_gas_eV": {"r²SCAN+rVV10": 0.63, "rev-vdW-DF2": 0.44, "optB88-vdW": 0.67, "spread": "0.23 eV (37%)"}, "vibrations": "calculated and estimated", "notes_on_the_results": {"doubts": ["A constrained structure stands in for its transition state, so its rate is rough.", "This is of H₂O's binding. The face has rearranged under the bound molecule, in that 2 of its Cu–O bonds parted. The binding includes that, and no barrier to it was searched for."]}}}, "Ta₂O₅": {"height_Å": 3.5, "bonds_to_the_face": {"O–Ta": {"for_each_molecule": 1.8, "mean_Å": 2.12}}, "hydrogen_bonds": {"the face's O–H to its O": {"for_each_molecule": 0.5, "mean_Å": 1.73}}, "share_of_the_face_hidden_from_above": 0.85, "widest_opening_with_one_missing_Å": 5.3, "face's_protons_left_in_the_cell": {"O–H": 2}, "energy_of_adding_the_first_eV": {"r²SCAN+rVV10": -0.86, "rev-vdW-DF2": -0.75, "optB88-vdW": -0.95, "HSE06-D3(BJ)": -0.87, "ωB97M-V": -0.95, "spread": "0.20 eV (23%)"}, "loss_by_heat": {"equation": "C₅H₇O₂* + H* → Hacac", "doubts": ["The step C₅H₇O₂* + H* → Hacac uses up a cell's 2 remaining acidic H, so by itself it can take at most 2 of its 4 molecules, and only thins the layer.", "Some of these results are doubtful; see the notes after them."], "reaction_energy_with_the_by_product_in_the_gas_eV": {"r²SCAN+rVV10": 1.11, "rev-vdW-DF2": 0.93, "optB88-vdW": 1.24, "HSE06-D3(BJ)": 1.05, "ωB97M-V": 1.26, "spread": "0.33 eV (30%)"}, "vibrations": "calculated", "log10_rate_per_molecule_per_second": {"r²SCAN+rVV10": [-0.5, 2.2, 4.1], "rev-vdW-DF2": [0.4, 3.0, 4.7], "optB88-vdW": [-0.5, 2.2, 4.1], "HSE06-D3(BJ)": [0.2, 2.7, 4.5], "ωB97M-V": [-2.5, 0.5, 2.6], "spread": [2.9, 2.5, 2.1]}, "notes_on_the_results": {"doubts": ["A stretch of its way has no located saddle, and a higher one may lie there.", "The layer is crowded, in that its weakest molecule gains 1.1 eV less than a lone one in r²SCAN+rVV10. Any one molecule's loss can relieve that, so a fast loss may only thin the layer."]}}, "loss_by_H₂O": {"equation": "C₅H₇O₂* + H₂O → Hacac + OH* (one of its paths)", "doubts": ["Some of these results are doubtful; see the notes after them."], "reaction_energy_with_the_by_product_in_the_gas_eV": {"r²SCAN+rVV10": 0.6, "rev-vdW-DF2": 0.41, "optB88-vdW": 0.71, "HSE06-D3(BJ)": 0.6, "ωB97M-V": 0.79, "spread": "0.38 eV (63%)"}, "vibrations": "calculated and estimated", "notes_on_the_results": {"doubts": ["Its top has no imaginary vibration among the atoms that were moved, so it's very flat, or needs more of the face to move.", "One of its bonds parts where no saddle was located, so its saddle is that of another stage.", "The layer is crowded, in that its weakest molecule gains 1.1 eV less than a lone one in r²SCAN+rVV10. Any one molecule's loss can relieve that, so a fast loss may only thin the layer."]}}, "notes_on_the_results": {"doubts": ["At 200 °C, with the inhibitor at 100 Pa and what it gives off at 0.1 Pa, this layer's free energy is up to 0.3 eV a cell above that of a layer of 3 molecules, by r²SCAN+rVV10 and a lone molecule's thermal terms. So it would fill only with more of the inhibitor, or less of that gas."]}}}, "precursor_on_a_full_layer": {"Cu(111)": {"cell": "1.48 nm², with 164 atoms in the slab and its layer, 2×2 k-points and a cutoff of 540 eV", "doubts": ["Some of these results are doubtful; see the notes after them."], "not_searched": ["No further reaction was searched, since in the learned potential the precursor reacts freely with the face itself."], "whole_molecule": {"held_by": "bonding of its Hf to an inhibitor's O, bonding of its Cl to the face's Cu and bonding of its Hf to the face's Cu", "shortest_distances_Å": {"its Cl to the face's Cu": 2.37, "its Hf to an inhibitor's O": 2.07}, "height_of_its_Hf_above_the_undisturbed_layer's_highest_heavy_atom_Å": -0.9, "bader_charge_of_the_bound_molecule_e": -0.14, "binding_energy_eV": {"r²SCAN+rVV10": -2.15, "rev-vdW-DF2": -1.73, "optB88-vdW": -1.86, "spread": "0.42 eV (20%)"}, "vibrations": "estimated", "desorption": {"log10_prefactor_per_second_at_250_C": 16.8, "log10_rate_constant_per_second": {"r²SCAN+rVV10": [-8.1, -3.3, -0.1], "rev-vdW-DF2": [-3.1, 0.7, 3.3], "optB88-vdW": [-4.5, -0.4, 2.3], "spread": [5.0, 4.0, 3.4]}}}, "fastest_reaction_by_r²SCAN+rVV10_at_250_C": {"equation": "HfCl₄ → HfCl₃* + Cl*", "doubts": ["Some of these results are doubtful; see the notes after them."], "sort": "scission of its Hf–Cl bond", "lengths_at_its_top_Å": {"Hf–Cl, parting": 3.21}, "vibrations": "from the clean face and estimated", "log10_prefactor_per_second_at_250_C": 13.1, "notes_on_the_results": {"doubts": ["The search moved inhibitors by up to 4.4 Å across the face, and the energies include that. No barrier to those moves was calculated, so the layer may block more than this shows."]}}, "notes_on_the_results": {"doubts": ["The search moved inhibitors by up to 4.3 Å across the face, and the energies include that. No barrier to those moves was calculated, so the layer may block more than this shows."]}}, "Ta₂O₅": {"note": "These take the layer as given, though r²SCAN+rVV10 doesn't show it to stay at 250 or 350 °C.", "cell": "1.27 nm², with 150 atoms in the slab and its layer, 1×1 k-points and a cutoff of 540 eV", "not_searched": ["The clean face's reaction HfCl₄ → HfCl₃* + Cl* wasn't searched here."], "whole_molecule": {"held_by": "bonding of its Hf to an inhibitor's O and bonding of its Hf to the face's O", "shortest_distances_Å": {"its Hf to the face's O": 2.22, "its Hf to an inhibitor's O": 2.11}, "height_of_its_Hf_above_the_undisturbed_layer's_highest_heavy_atom_Å": -1.5, "bader_charge_of_the_bound_molecule_e": -0.15, "binding_energy_eV": {"r²SCAN+rVV10": -1.88, "rev-vdW-DF2": -1.51, "optB88-vdW": -1.79, "HSE06-D3(BJ)": -1.87, "ωB97M-V": -2.01, "spread": "0.50 eV (27%)"}, "vibrations": "estimated", "desorption": {"log10_prefactor_per_second_at_250_C": 17.9, "log10_rate_constant_per_second": {"r²SCAN+rVV10": [-4.5, -0.2, 2.7], "rev-vdW-DF2": [-0.1, 3.4, 5.7], "optB88-vdW": [-3.4, 0.7, 3.4], "HSE06-D3(BJ)": [-4.4, -0.1, 2.8], "ωB97M-V": [-6.1, -1.5, 1.6], "spread": [6.0, 4.9, 4.1]}}}, "fastest_reaction_by_r²SCAN+rVV10_at_250_C": {"equation": "O–H* + HfCl₄ → O–HfCl₃* + HCl", "sort": "exchange of its Cl with the face's O–H", "lengths_at_its_top_Å": {"O–H, parting": 1.43, "H–Cl, forming": 1.4, "Hf–O, forming": 2.06}, "reaction_energy_with_the_by_product_in_the_gas_eV": {"r²SCAN+rVV10": -1.45, "rev-vdW-DF2": -1.18, "optB88-vdW": -1.38, "HSE06-D3(BJ)": -1.52, "ωB97M-V": -1.59, "spread": "0.41 eV (28%)"}, "desorption_barrier_of_the_by_product_eV": {"r²SCAN+rVV10": 0.38, "rev-vdW-DF2": 0.36, "optB88-vdW": 0.42, "HSE06-D3(BJ)": 0.39, "ωB97M-V": 0.35, "spread": "0.07 eV (18%)"}, "vibrations": "calculated and estimated", "log10_prefactor_per_second_at_250_C": 13.1}}}, "precursor_on_a_layer_with_one_molecule_missing": {"Cu(111)": {"cell": "1.48 nm², with 150 atoms in the slab and its layer, 2×2 k-points and a cutoff of 540 eV", "doubts": ["Some of these results are doubtful; see the notes after them."], "not_searched": ["No further reaction was searched, since in the learned potential the precursor reacts freely with the face itself."], "whole_molecule": {"held_by": "bonding of its Hf to an inhibitor's O, bonding of its Cl to the face's Cu and bonding of its Hf to the face's Cu", "shortest_distances_Å": {"its Cl to the face's Cu": 2.37, "its Hf to an inhibitor's O": 2.08}, "height_of_its_Hf_above_the_undisturbed_layer's_highest_heavy_atom_Å": -0.8, "bader_charge_of_the_bound_molecule_e": -0.12, "binding_energy_eV": {"r²SCAN+rVV10": -2.3, "rev-vdW-DF2": -1.89, "optB88-vdW": -2.0, "spread": "0.41 eV (18%)"}, "vibrations": "estimated", "desorption": {"log10_prefactor_per_second_at_250_C": 16.8, "log10_rate_constant_per_second": {"r²SCAN+rVV10": [-9.8, -4.7, -1.3], "rev-vdW-DF2": [-5.0, -0.8, 2.0], "optB88-vdW": [-6.2, -1.8, 1.2], "spread": [4.8, 3.9, 3.3]}}}, "fastest_reaction_by_r²SCAN+rVV10_at_250_C": {"equation": "HfCl₄ → HfCl₃* + Cl*", "doubts": ["Some of these results are doubtful; see the notes after them."], "sort": "scission of its Hf–Cl bond", "lengths_at_its_top_Å": {"Hf–Cl, parting": 3.02}, "reaction_energy_eV": {"r²SCAN+rVV10": -1.47, "rev-vdW-DF2": -0.92, "optB88-vdW": -1.07, "spread": "0.55 eV (37%)"}, "vibrations": "from the clean face and estimated", "log10_prefactor_per_second_at_250_C": 13.1, "notes_on_the_results": {"doubts": ["By r²SCAN+rVV10 at 250 °C its product mostly falls back, so its rate rests on the assumed further step, and would be higher if that is quicker, as when its parts move apart on the metal or one of them desorbs."]}}, "notes_on_the_results": {"doubts": ["The search moved inhibitors by up to 4.4 Å across the face, and the energies include that. No barrier to those moves was calculated, so the layer may block more than this shows."]}}, "Ta₂O₅": {"note": "These take the layer as given, though r²SCAN+rVV10 doesn't show it to stay at 250 or 350 °C.", "cell": "1.27 nm², with 138 atoms in the slab and its layer, 1×1 k-points and a cutoff of 540 eV", "not_searched": ["The clean face's reaction HfCl₄ → HfCl₃* + Cl* wasn't searched here."], "whole_molecule": {"held_by": "bonding of its Hf to an inhibitor's O, bonding of its Hf to the face's O and hydrogen bonding of its Cl to the face's H", "shortest_distances_Å": {"its Cl to the face's H": 2.04, "its Hf to the face's O": 2.24, "its Hf to an inhibitor's O": 2.06}, "height_of_its_Hf_above_the_undisturbed_layer's_highest_heavy_atom_Å": -1.8, "bader_charge_of_the_bound_molecule_e": -0.15, "binding_energy_eV": {"r²SCAN+rVV10": -2.58, "rev-vdW-DF2": -2.24, "optB88-vdW": -2.51, "HSE06-D3(BJ)": -2.72, "ωB97M-V": -2.71, "spread": "0.48 eV (19%)"}, "vibrations": "estimated", "desorption": {"log10_prefactor_per_second_at_250_C": 17.5, "log10_rate_constant_per_second": {"r²SCAN+rVV10": [-13.3, -7.4, -3.4], "rev-vdW-DF2": [-9.3, -4.2, -0.7], "optB88-vdW": [-12.5, -6.8, -2.9], "HSE06-D3(BJ)": [-15.0, -8.8, -4.6], "ωB97M-V": [-14.9, -8.7, -4.5], "spread": [5.7, 4.6, 3.9]}}}}}, "comparison": {"about": "These are calculated steps on ideal slabs, and no forecast of whether or where a film grows, even where the methods agree. A rule that we built on such steps called 22 of 50 published cases of selective deposition rightly (44%), where always saying “no selectivity” gets 25. What follows comes from the same states as the rates above. The precursor's uptake is how often an empty site gains it for at least a second. Where the bound molecule stays that long, every collision is assumed to count, less any that a calculated saddle before that state turns back. Otherwise it's the collisions times the chance of its likeliest reaction that leaves its central atom there. It has a range where a product can fall back or carry that atom off, or where the whole molecule, if it ignored its neighbours, would fill most sites but leaves within a second, as the further step that uses that state up takes a second or no time. Where r²SCAN+rVV10 has a by-product leave within that second, its calculated exit is the further step, and gives no range. By our own criterion the inhibitor stays where a lone molecule takes the layer's form within 100 s at 100 Pa, and then can't return to the gas within a second. A form that loses an H to a metal, or an acidic one to a bare metallic nitride's N or a metal's adsorbed O (whose hop to the metal is assumed), stays instead unless it's over 0.2 eV uphill in free energy, with that H adsorbed or gone as H₂ at 0.1 Pa, and always where we lack the H's energy. The layer is then taken to be complete, unless heat removes one of its molecules, or takes one over the top of a scission on a metal (other than a β hydrogen's), within a second, which may only thin it, and the precursor then has no rate. Nor has it where a form that wouldn't last crosses such a top, or loses one of two fragments other than H, sooner than it returns to the gas. Otherwise, where no form stays the surface is taken to be clean, though a few molecules may still break there, and where only another form does, whose layer wasn't calculated, the precursor has no rate. A layer is full by our own cut-off on what a further molecule gains, and a missing molecule's site is as it was before the inhibitor came. Further bonds, cross-links and reactions of a molecule's leftover ligands are left out, and only a few sorts of loss were searched. A form that has given off a by-product is assumed not to return, though on a hydroxylated oxide it might, by taking a neighbouring OH's proton.", "the_inhibitor's_fate": {"Cu(111)": {"note": "These leave out its decomposition, which has no calculated rate.", "r²SCAN+rVV10": ["stays unless it decomposes", "stays unless it decomposes", "stays unless it decomposes"], "rev-vdW-DF2": ["doesn't stay", "doesn't stay", "doesn't stay"], "optB88-vdW": ["reacts too slowly to stay", "stays only if its by-product can't return", "doesn't stay"]}, "Ta₂O₅": {"r²SCAN+rVV10": ["stays but may not fill its layer", "is thinned by heat", "is thinned by heat"], "rev-vdW-DF2": ["is thinned by heat", "is thinned by heat", "is thinned by heat"], "optB88-vdW": ["stays", "is thinned by heat", "is thinned by heat"], "HSE06-D3(BJ)": ["is thinned by heat", "is thinned by heat", "is thinned by heat"], "ωB97M-V": ["stays", "is thinned by heat", "is thinned by heat"]}}, "log10_of_the_precursor's_uptake_on_Cu(111)_over_that_on_Ta₂O₅": {"without the inhibitor": {"r²SCAN+rVV10": ["-3.0 to 0.0", "-5.5 to 0.0", "-7.2 to 0.0"], "rev-vdW-DF2": ["-8.8 to 0.0", "-10.2 to 0.0", "-11.1 to -0.1"], "optB88-vdW": ["-8.1 to 0.0", "-9.6 to 0.0", "-10.6 to 0.0"], "spread": [5.8, 4.7, 3.9]}}, "at_250_C": {"the inhibitor": "By r²SCAN+rVV10, on Cu(111) the inhibitor stays unless it decomposes, and on Ta₂O₅ it is thinned by heat. On Cu(111) the layer's form lasts only if the H that it loses is carried off. On Cu(111) H₂O removes a better-held molecule of the layer in very roughly 10^-1 s (C₅H₇O₂* + H₂O → Hacac + OH*, +0.6 eV). What that leaves can differ from the calculated gap. On Cu(111) no rate is given for the layer's loss by heat. On Ta₂O₅ heat removes a better-held molecule of the layer in very roughly 10^-2 s (C₅H₇O₂* + H* → Hacac, +1.1 eV), but that uses up the acidic H, and so only thins it. What that leaves can differ from the calculated gap. On Ta₂O₅ H₂O removes a better-held molecule of the layer in very roughly 10^0 s (C₅H₇O₂* + H₂O → Hacac + OH* (one of its paths), +0.6 eV), which may only thin it, as it's crowded. What that leaves can differ from the calculated gap. By rev-vdW-DF2, on Cu(111) it doesn't stay.", "without the inhibitor": "By r²SCAN+rVV10, on Cu(111) the precursor is taken up by reacting (HfCl₄ → HfCl₃* + Cl*), at about 10^-1 s⁻¹, or at about 10^4 s⁻¹ if that product, which can fall back, is used up at once. On Ta₂O₅ the precursor binds by 2.2 eV and stays, and is assumed to be taken up at every collision, which is an upper limit, as any barrier on its way in is left out. Its calculated uptake is left undecided between the two by all 3 methods."}}, "run_times": {"about": "Measured hours of all the calculations that this pair draws on, most of which other records share. A card is a GPU.", "programs": ["dft", "dft", "PET-MAD-S 1.6.0", "simple-dftd3 1.7"], "r²SCAN+rVV10": {"core_hours": 1225.54}, "rev-vdW-DF2": {"core_hours": 128.55}, "optB88-vdW": {"core_hours": 118.36}, "HSE06-D3(BJ)": {"core_hours": 0.61, "card_hours": 0.3}, "ωB97M-V": {"core_hours": 1.57, "card_hours": 0.7}, "searches, and other runs": {"core_hours": 591.0, "card_hours": 0.34}}}